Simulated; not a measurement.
{"formula": "TaMnGa", "space_group": "Imma", "property": "plasma frequency and Fermi velocity", "method": {"name": "r²SCAN", "program": "The DFT code and BoltzTraP2 26.3.1", "known_error": "In our tests on 28 metals, its plasma frequencies missed the measured ones by 13% in the median and were mostly too high, most of all in the magnets Fe and FeSn, at 1.7 and 2.6 times the measured."}, "notes": ["BoltzTraP2 interpolated the bands from 490 irreducible k-points. The sums over the Fermi surface are at 300 K, without spin–orbit coupling. The plasma frequency is Drude's, unscreened. All electrons are taken to have one mean free path λ, which isn't calculated. Correlations that make electrons heavier are left out.", "These are the figures of the magnetic order that is given, and can change much with that order.", "The remaining notes are on the crystal's structure and ground state.", "r²SCAN can give a metal moments that are too large, or that the real one lacks, and can choose the wrong order.", "r²SCAN's large moments on Mn made several metals' volumes over 5% too large in our tests."], "values": {"plasma_frequency_eV": 1.97, "rms_fermi_velocity_1e5_m_per_s": 2.69, "resistivity_times_mean_free_path_1e-16_ohm_m2": 36.9, "lowest_plasma_frequency_eV": 1.58, "highest_plasma_frequency_eV": 2.55, "resistivity_times_mean_free_path_along_best_axis_1e-16_ohm_m2": 22.4, "resistivity_times_mean_free_path_along_worst_axis_1e-16_ohm_m2": 57.0}, "structure": {"cell": {"a": 4.925, "b": 5.103, "c": 7.098}, "sites": [["Ta", "4e", 0, 0.25, 0.6299], ["Mn", "4c", 0.25, 0.25, 0.25], ["Ga", "4a", 0, 0, 0]], "relaxed_in": "r²SCAN", "starting_structure": "a calculated one from the Alexandria database"}, "ground_state": {"method": "r²SCAN", "program": "dft", "energy_above_hull_meV_per_atom": 17, "magnetic_order": "antiferromagnetic"}, "notes_on_the_results": {"notes": ["The plasma frequency is 2.55 eV along b, 1.64 along c and 1.58 along a, with a root mean square of 1.97. On their own k-mesh, these sums have 0.31 states per eV and atom at the Fermi level.", "The resistivity times λ is 22.4 × 10⁻¹⁶ Ω m² along b, 52.4 along c and 57.0 along a, with a harmonic mean of 36.9."]}, "run_times": {"this_property": ["r²SCAN single point with band energies, 5 runs (12 atoms, 490 k-points, spin-polarised): from 13 s (bands at 84 k-points) to 44 s (bands at 320 k-points) on 16 vCPUs (AMD EPYC), summing to 2.6 min.", "BoltzTraP2, band interpolation and Boltzmann transport, 3 runs (12 atoms): from 5 s (16 bands, 84 irreducible k-points) to 8 s (14 bands, 490 irreducible k-points) on 4 vCPUs (AMD EPYC), summing to 19 s.", "Together these used 43 vCPU-minutes."]}}